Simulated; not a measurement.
{"formula": "MnCu6Ge2", "space_group": "C2/m", "property": "electric field gradients and quadrupole couplings", "method": {"name": "r²SCAN", "program": "dft", "known_error": "In our tests on 74 crystals, none a known magnet or with a U, 83 quadrupole couplings lay typically 10% from the measured ones, but small ones can be far off, and in four salts with nearly degenerate d orbitals Fe's Mössbauer splittings were mostly 1.6 to 3 times too large."}, "notes": ["The gradients are for atoms at rest. Vzz is the tensor's principal value of largest size. A coupling is the size of eQVzz/h, for the isotope's tabulated quadrupole moment Q (Stone, IAEA, INDC(NDS)-0833, 2021). A site's number counts its element's sites in the structure's order.", "The remaining notes are on the crystal's structure and ground state.", "r²SCAN can give a metal moments that are too large, or that the real one lacks, and can choose the wrong order."], "caution": "Some of these results are doubtful; see the notes after them.", "values": {"sites": {"Mn": {"Vzz_1e21_V_per_m2": 1.09, "asymmetry": 0.91, "isotope": "55Mn", "quadrupole_coupling_size_MHz": 8.68, "highest_NQR_line_MHz": 2.33}, "Cu1": {"Vzz_1e21_V_per_m2": -1.64, "asymmetry": 0.27, "Vzz_axis": "at 29° to its shortest bond (to Cu)", "isotope": "63Cu", "quadrupole_coupling_size_MHz": 8.71, "highest_NQR_line_MHz": 4.41}, "Cu2": {"Vzz_1e21_V_per_m2": 2.43, "asymmetry": 0.36, "isotope": "63Cu", "quadrupole_coupling_size_MHz": 12.9, "highest_NQR_line_MHz": 6.62}, "Ge": {"Vzz_1e21_V_per_m2": 8.57, "asymmetry": 0.09, "isotope": "73Ge", "quadrupole_coupling_size_MHz": 40.6, "highest_NQR_line_MHz": 6.76}}}, "structure": {"cell": {"a": 5.483, "b": 11.95, "c": 3.904, "beta": 113.02}, "sites": [["Mn", "2a", 0, 0, 0], ["Cu", "4i", 0.3476, 0, 0.6705], ["Cu", "8j", 0.1609, 0.3397, 0.8299], ["Ge", "4h", 0, 0.1555, 0.5]], "relaxed_in": "r²SCAN", "starting_structure": "a calculated one from the Alexandria database"}, "ground_state": {"method": "r²SCAN", "program": "dft", "energy_above_hull_meV_per_atom": 95, "magnetic_order": "antiferromagnetic"}, "notes_on_the_results": {"notes": ["By Löwdin's projections, Cu1's d orbitals hold 9.75 electrons, and dxy + dx²−y² − (dxz + dyz)/2 − dz² is −0.02, with z along the axis of Vzz; Cu2's d orbitals hold 9.76 electrons, and dxy + dx²−y² − (dxz + dyz)/2 − dz² is −0.01, with z along the axis of Vzz. These counts move charge from anions to cations, so they compare only between sites with like neighbours, and to about 0.03 electron. A positive imbalance makes Vzz more positive, but uneven p orbitals, which aren't counted, often outweigh it.", "At Mn and Ge, a coarser mesh of k-points may change the gradient by up to a quarter, or by 0.04 × 10²¹ V/m² where it is small.", "The gradients are those of the magnetic state, whose order, uneven filling of the orbitals or slight distortion can give a site a gradient or an asymmetry that the structure's symmetry forbids. Where it makes a site's atoms differ, the largest is given. Vzz runs from +2.16 to +2.43 at Cu2. An NQR line leaves out the hyperfine field of that order, which would split it.", "Where the asymmetry is near 1, Vzz's sign and axis say little.", "The remaining notes are on the crystal's structure and ground state.", "In its magnetic order, a distortion strains the crystal by up to 1.5% and shifts atoms by up to 0.07 Å, which is averaged out in the structure that is given."]}, "run_times": {"this_property": ["r²SCAN single point with electric field gradients, 2 runs (18 atoms, spin-polarised): 73 s (448 k-points) and 2.5 min (864 k-points) on 16 vCPUs (AMD EPYC).", "r²SCAN single point (18 atoms, 600 k-points, spin-polarised): 98 s on 16 vCPUs (AMD EPYC).", "Together these used 86 vCPU-minutes."]}}